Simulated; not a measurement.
{"formula": "NaEr(PO4)F", "space_group": "C2/m", "property": "orbital make-up of the electronic states", "method": {"name": "r²SCAN, with Löwdin's projections of the states", "program": "our DFT code", "known_error": "In our tests on 61 crystals, our DFT code and VASP agreed within 0.05 eV on a centre and 1 point on a share nine times in ten, but another choice of orbitals often changes a share by 10 to 60% of itself, and typically moves a centre by 0.1 eV, or by 0.3 for an early metal's d and 0.7 for a metal's p."}, "notes": ["Our DFT code projects the states on free atoms' orbitals, made orthogonal by Löwdin's method, and our own script averages over energy, so counts and shares are approximate.", "A shell's centre is the mean energy of the middle 80% of its filled states, over all its element's atoms, and its marks are the means around their 10% and 90% points. Its count includes its share of the bonds, so a formally empty shell has one too.", "What a shell has below the lowest energy that is counted, as in the 2s bands of N, O and F, is left out, so its count can be short.", "Energies are from the valence-band top, and states are counted down to −12 eV. A shell may have gaps between its marks, so its centre is a mean and needn't be a level. Weight in a distant band can pull a mark far out, and the centre too.", "The shares of the highest filled and the lowest empty state are means over any states that are degenerate with them. Those within 0.3 eV can differ, since a flatter band nearby can outweigh that state.", "The d shell of Er is wide enough to take in part of the neighbours' states, so its weight in the filled states can be too high.", "The remaining notes are on the crystal's structure and ground state.", "Er is calculated as trivalent, with its 4f electrons held in the core, so their moment and levels are left out. Its PAW file is pslibrary's, regenerated with an added f projector that was set by agreement with VASP.", "The gap in r²SCAN is usually too narrow, but the 4f levels that are left out, above all Pr's and Tb's, can really lie inside a wide gap, and make the real one narrower still."], "caution": "Some of these results are doubtful; see the notes after them.", "structure": {"cell": {"a": 8.849, "b": 6.876, "c": 6.423, "beta": 106.17}, "sites": [["Na", "4g", 0, 0.2058, 0], ["Er", "4i", 0.2165, 0, 0.6158], ["P", "4i", 0.3462, 0, 0.2236], ["O", "4i", 0.2418, 0, 0.9894], ["O", "4i", 0.4802, 0, 0.7715], ["O", "8j", 0.1949, 0.3232, 0.654], ["F", "4i", 0.0186, 0, 0.3118]], "relaxed_in": "r²SCAN", "starting_structure": "a measured one from the Crystallography Open Database"}, "values": {"filled_shells": {"Er 5d": {"electrons_per_atom": 1.1, "centre_eV": -3.46, "lower_mark_eV": -6.0, "upper_mark_eV": -1.0}, "P 3p": {"electrons_per_atom": 1.1, "centre_eV": -4.76, "lower_mark_eV": -5.4, "upper_mark_eV": -2.6}, "O 2p": {"electrons_per_atom": 5.0, "centre_eV": -2.37, "lower_mark_eV": -5.6, "upper_mark_eV": -0.3}, "F 2p": {"electrons_per_atom": 5.6, "centre_eV": -3.0, "lower_mark_eV": -4.0, "upper_mark_eV": -1.9}}, "shares_within_0.3_eV_of_the_valence_band_top_percent": {"O 2p": 97, "F 2p": 1, "Er 5d": 1, "the rest": 1}, "shares_within_0.3_eV_of_the_conduction_band_bottom_percent": {"O 2p": 2, "Er 5d": 1, "P 3p": 1, "the rest": 96}, "shares_of_the_highest_filled_state_percent": {"O 2p": 97, "F 2p": 1, "the rest": 1}, "shares_of_the_lowest_empty_state_percent": {"O 2p": 1, "the rest": 98}}, "ground_state": {"method": "r²SCAN", "program": "our DFT code", "energy_above_hull_meV_per_atom": 2, "magnetic_order_without_4f_moments": "none"}, "notes_on_the_results": {"notes": ["The rest of the states lies in shells that aren't named, such as most elements' outer s, or in no orbital, as between the atoms. At the conduction-band bottom it is so large that the named shells are a poor description. Most metals' empty p shells aren't projected on, so their neighbours' counts and shares take in part of that weight."]}, "run_times": {"this_property": ["Our DFT code, r²SCAN single point with density of states (16 atoms, 100 k-points, 1,089-point k-mesh for the density of states): 31 s on 16 vCPUs (AMD EPYC)."]}}